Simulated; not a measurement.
{"formula": "MnTa2S6", "space_group": "P-1", "property": "relaxed structure and formation energy", "method": {"name": "r²SCAN+rVV10", "program": "dft", "known_error": "On layered crystals in our tests, it missed measured formation enthalpies by 0.08 eV per atom and volumes by 1.9% on average. Its competing phases and elements may have used any of our builds. Put on one zero, their energies agreed within 0.13 meV per atom in nine of ten, but about one magnetic run in fifty ended in another state."}, "notes": ["A learned potential took the relaxation's first steps, and DFT finished it. No distortion of lower symmetry was looked for, except any that an order of spins or orbitals brings, so the crystal may be unstable against one.", "The values with spin–orbit coupling rest on a further run, with no atom moved and the spins started along c. All the others leave it out.", "The hull is built from a list of measured and predicted phases of these elements, in the same method. Most of those were relaxed by a learned potential and then loosely by DFT, which in a few left the potential's cell as it was.", "In our tests the cohesive energies of 22 transition metals missed by 0.4 eV per atom on average, and a compound carries its elements' errors in proportion.", "A label such as S1 counts that element's sites, in the structure's order.", "The formation energy is relative to antiferromagnetic δ-Mn (lower in r²SCAN+rVV10 than its usual form), bcc Ta and orthorhombic S₈.", "Its gap is called direct or indirect in the zone of the magnetic cell, which is twice as large as the crystal's primitive cell and folds its bands.", "r²SCAN+rVV10 can choose the wrong magnetic order, or give one to a crystal that really has none."], "caution": "Some of these results are doubtful; see the notes after them.", "values": {"formation_energy_eV_per_atom": -1.052, "energy_above_hull_meV_per_atom": 31, "cohesive_energy_eV_per_atom": 5.34, "band_gap_eV": 0.13, "gap_is_direct": false, "least_direct_gap_eV": 0.25, "density_g_per_cm3": 5.31, "volume_Å3_per_atom": 21.16, "magnetic_order": "antiferromagnetic", "kind_of_order_is_decided_in_this_method": true, "net_moment_μB_per_formula_unit": 0.0, "formation_energy_with_spin_orbit_eV_per_atom": -1.049, "band_gap_with_spin_orbit_eV": 0.13, "dimensions_of_bonding": 2, "is_polar": false, "nearest_neighbours_Å": {"Ta–S": 2.3, "Mn–S": 2.49}, "neighbours": {"Mn": "6 S (4 at 2.49 and 2 at 2.63 Å) [MnS₆ octahedron]", "Ta": "6 S at 2.30 to 2.67 Å [TaS₆ octahedron, uneven bonds, angles 81 to 100°]", "S1": "3 Ta (1 at 2.39, 1 at 2.55 and 1 at 2.67 Å)", "S2": "2 Ta at 2.36 and 2.52 Å and 1 Mn at 2.63 Å", "S3": "1 Ta at 2.30 Å and 2 Mn at 2.49 Å"}, "shortest_distances_of_other_pairs_Å": {"Mn–Ta": 3.35, "Mn–Mn": 3.45, "Ta–Ta": 3.45}, "lowest_mixture_of_other_formulas": [{"formula": "MnTa4S8", "space_group": "P6_3/mmc", "share_of_atoms": 0.481, "formation_energy_eV_per_atom": -1.285, "structure_is_from": "the Materials Project"}, {"formula": "TaS3", "space_group": "P2_1/m", "share_of_atoms": 0.296, "formation_energy_eV_per_atom": -0.964, "structure_is_from": "the Materials Project"}, {"formula": "MnS2", "space_group": "P-3m1", "share_of_atoms": 0.222, "formation_energy_eV_per_atom": -0.8, "structure_is_by_analogy": true}], "energy_above_that_mixture_meV_per_atom": 31}, "structure": {"cell": {"a": 3.447, "b": 7.203, "c": 8.105, "alpha": 75.71, "beta": 77.91, "gamma": 89.57}, "sites": [["Mn", "1a", 0, 0, 0], ["Ta", "2i", 0.3813, 0.675, 0.3079], ["S", "2i", 0.1674, 0.5778, 0.655], ["S", "2i", 0.1711, 0.0982, 0.657], ["S", "2i", 0.4981, 0.7482, 0.0084]], "relaxed_in": "r²SCAN+rVV10", "before_relaxation": {"source": "a calculated one from the Alexandria database", "space_group": "C2/m", "cell": {"a": 16.531, "b": 3.368, "c": 7.631, "beta": 114.91}, "sites": [["Mn", "2a", 0, 0, 0], ["Ta", "4i", 0.3499, 0, 0.6943], ["S", "4i", 0.1556, 0, 0.0808], ["S", "4i", 0.1748, 0, 0.561], ["S", "4i", 0.4959, 0, 0.2148]]}}, "notes_on_the_results": {"notes": ["The crystal's relaxation began in space group C2/m with 9 atoms in the primitive cell, and didn't keep that symmetry.", "Through its 6 S, Mn shares edges with 2 Mn and 4 Ta. Through its 6 S, Ta shares edges with 2 Mn and 4 Ta.", "The strongest bonds, judged by their lengths, form layers, and the shortest contact between those is S–S at 3.60 Å.", "Another structure of this formula, one from Alexandria in space group C2/m, lies 2 meV per atom above the crystal, which counts as a tie, and has nearly the same volume.", "Spin–orbit coupling changes the gap by at most a third, and on average narrows the direct gaps by under a third of the least one, so the bands are taken not to be inverted by it.", "Calculated moments can open a gap as narrow as this crystal's in one that is really a metal, as r²SCAN's do in TaSe₂, though a real gap may also be wider."]}, "run_times": {"relaxation_and_ground_state": ["The learned potential PET-OMat, first guess at the structure, which DFT may not use (9 atoms): 12 s on 4 vCPUs (AMD EPYC).", "r²SCAN+rVV10 single point (9 atoms, 60 k-points, spin-polarised): 16 s on 4 vCPUs (AMD EPYC).", "r²SCAN+rVV10 single point, 31 runs (light settings): from 6 s (9 atoms, 288 k-points) to 75 s (36 atoms, 72 k-points, spin-polarised) on 16 vCPUs (AMD EPYC), summing to 9.1 min.", "r²SCAN+rVV10 relaxation, 12 runs (spin-polarised): from 18 s (18 atoms, 120 k-points, 2 steps) to 2.1 min (18 atoms, 120 k-points, 17 steps) on 16 vCPUs (AMD EPYC), summing to 8.6 min.", "r²SCAN+rVV10 single point with band energies, 4 runs (18 atoms, spin-polarised): from 13 s (36 k-points, bands at 15 k-points) to 36 s (120 k-points, bands at 194 k-points) on 16 vCPUs (AMD EPYC), summing to 90 s.", "r²SCAN+rVV10+SOC single point with band energies, 2 runs (18 atoms, 36 k-points): 36 s (bands at 15 k-points) and 39 s (with a search for the band edges over many further k-points) on 16 vCPUs (AMD EPYC).", "Together these used 5.5 vCPU-hours."]}}